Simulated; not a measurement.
{"material": "amorphous Si₈₃Sr₁₇ oxynitride with 76% N", "family": "silicate glasses and oxynitrides", "design": {"base": "Si", "second": "Sr", "second_percent": 17, "third": null, "third_percent": 0, "fourth": null, "fourth_percent": 0, "nitrogen": 76}, "nominal_atomic_percent": {"N": 43.33, "O": 13.68, "Si": 35.68, "Sr": 7.31}, "method": "One cell of this glass, which learned potentials quenched from the melt and DFT then relaxed. One cell's values scatter about the glass's. Springs kept the hot anions from pairing. So fast a quench leaves more disorder than a real glass has, and the composition may really crystallise or unmix. VASP then calculated the cells in r²SCAN+rVV10 at one k-point, without spin. A cell counts as relaxed if no force is over 0.15 eV/Å. A learned potential proposes how the ions follow a strain or a field, and directions in which it slides are pinned. That can leave one cell's modulus a fifth too high. The moduli are Voigt's averages, an upper bound. Neighbours are counted within 1.32 times the cation's usual distance to its three nearest anions, and their means are over the cations. The mean bond length averages each kind of bond's median. The formation energy is from the elements' crystals and molecules, whose runs had their own cutoff and k-meshes, with no correction. The electrons' responses are plain r²SCAN's. The spectrum is of independent electrons on a finer mesh, with the empty bands raised by HSE06's shift. Tauc's line is fitted where α is 30,000 to 200,000 per cm, and no gap is given where it ends well below the cells' lowest transitions. The index is at 633 nm, from ε∞ in a finite field, with that spectrum's dispersion.", "check_against_measurements": {"summary": "Against measurements on dense films and bulk glasses of oxides and oxynitrides, this method's mean error, and its root-mean-square error in a change, were: density 1% low and 5% (45 cases); Young's modulus 18% low and 21% (29 cases); index 1% high and 3% (34 cases); dielectric constant κ 3% low and 37% (76 cases); Tauc gap 13% low and 23% (31 cases, and 1 with no value). Over amorphous materials of all sorts, they were 1% high and 2% for 50 bond lengths, and 1% high and 13% for 53 coordination numbers. No formation energy or thermal conductivity was compared.", "properties": {"density": {"bar": "met", "least_change_taken_as_resolved": "12%"}, "Young's modulus": {"bar": "missed, with an error in a change of 21% (23% among films), against a bar of 11% and 64% for predicting no change", "least_change_taken_as_resolved": "26%"}, "refractive index": {"bar": "missed, with an error in a change of 4.1% among films, against a bar of 3.5% and 19% for predicting no change", "least_change_taken_as_resolved": "7%"}, "dielectric constant κ": {"bar": "missed, with an error in a change of 37% (45% among films), against a bar of 15% and 90% for predicting no change", "least_change_taken_as_resolved": "45%"}, "Tauc gap": {"bar": "missed, with an error in a change of 23%, against a bar of 9% and 39% for predicting no change", "least_change_taken_as_resolved": "26%"}, "mean bond length": {"bar": "missed, with an error in a change of 2.7% among films, against a bar of 2% and 22% for predicting no change", "least_change_taken_as_resolved": "4%"}, "mean coordination number": {"bar": "missed, with an error in a change of 13% (15% among films), against a bar of 10% and 69% for predicting no change", "least_change_taken_as_resolved": "17%"}}}, "atoms_in_the_cell": {"N": 44, "O": 14, "Si": 36, "Sr": 8}, "density_g_per_cm3": 3.107, "youngs_modulus_gpa": 116.821, "mean_coordination": 4.295, "mean_bond_length_angstrom": 1.98, "formation_energy_ev_per_atom": -1.548, "bulk_modulus_gpa": 72.714, "shear_modulus_gpa": 47.402, "failures": [], "structure_from_the_learned_potential": {"cubic_cell_side_angstrom": 11.116, "positions_angstrom": {"N": [[0.397, 1.481, 6.619], [8.687, 1.57, 10.859], [3.137, 3.938, 9.187], [10.101, 4.951, 3.924], [10.091, 0.194, 1.561], [5.482, 3.528, 7.693], [6.748, 10.847, 0.418], [0.764, 3.592, 4.913], [6.894, 6.017, 7.981], [9.496, 3.398, 6.417], [7.91, 3.671, 9.183], [7.897, 7.835, 6.559], [4.187, 11.022, 3.913], [10.516, 0.211, 3.996], [2.982, 3.219, 6.45], [4.587, 0.788, 6.728], [7.667, 9.958, 8.814], [2.149, 1.139, 4.961], [2.961, 6.354, 6.018], [1.582, 11.105, 2.214], [7.128, 1.685, 6.261], [3.975, 3.909, 0.814], [9.247, 1.241, 8.319], [7.593, 3.811, 4.402], [10.869, 2.582, 2.433], [1.197, 5.898, 9.062], [7.987, 1.572, 2.557], [6.363, 8.923, 3.907], [5.004, 8.188, 7.04], [4.212, 0.916, 1.195], [9.652, 6.667, 8.795], [0.065, 5.719, 6.508], [6.413, 1.227, 8.976], [1.739, 4.841, 2.641], [1.095, 7.513, 0.378], [0.277, 3.21, 8.607], [0.536, 1.44, 10.964], [1.329, 4.495, 11.078], [10.818, 8.752, 2.376], [7.904, 6.654, 3.506], [4.211, 9.61, 1.861], [7.94, 4.344, 1.944], [0.886, 7.859, 7.301], [5.622, 6.483, 5.256]], "O": [[3.766, 8.463, 4.427], [0.84, 9.98, 5.763], [3.336, 6.24, 10.66], [5.601, 4.999, 10.023], [4.926, 10.139, 10.132], [0.91, 7.371, 4.509], [10.14, 9.87, 7.539], [5.259, 6.63, 2.663], [1.692, 10.138, 8.334], [9.525, 6.759, 0.787], [6.332, 2.377, 0.59], [2.233, 2.411, 1.734], [5.492, 2.908, 2.846], [10.084, 10.437, 10.065]], "Si": [[7.186, 3.116, 2.857], [3.296, 11.089, 2.364], [0.899, 1.516, 1.485], [0.564, 0.378, 5.271], [1.616, 2.522, 5.849], [4.885, 2.512, 1.326], [3.712, 0.649, 5.347], [0.003, 6.549, 8.029], [0.015, 10.362, 2.547], [10.361, 2.336, 7.59], [10.73, 7.723, 1.09], [4.069, 4.758, 10.458], [7.997, 2.013, 9.285], [10.57, 4.486, 5.557], [9.216, 10.601, 8.67], [3.832, 3.758, 7.674], [0.617, 9.509, 7.329], [1.619, 6.196, 10.685], [1.348, 4.205, 9.317], [1.342, 6.815, 5.927], [7.486, 1.21, 0.901], [2.275, 3.975, 1.313], [10.177, 0.637, 11.016], [8.455, 5.092, 3.42], [8.009, 2.949, 5.767], [6.566, 4.504, 8.715], [6.332, 7.182, 3.803], [0.371, 4.017, 3.306], [5.059, 10.584, 0.664], [6.322, 7.111, 6.715], [4.186, 7.447, 5.71], [5.867, 1.762, 7.374], [8.35, 6.931, 7.884], [4.841, 9.423, 3.54], [6.521, 10.752, 9.725], [9.707, 1.316, 2.809]], "Sr": [[2.347, 7.44, 2.643], [9.702, 7.99, 4.61], [3.257, 8.308, 8.803], [2.04, 1.178, 9.032], [4.071, 4.642, 4.295], [7.06, 6.497, 0.992], [9.671, 4.228, 11.043], [6.773, 10.111, 6.27]]}}, "structure_relaxed_by_dft": {"cubic_cell_side_angstrom": 11.09, "positions_angstrom": {"N": [[0.402, 1.487, 6.594], [8.658, 1.555, 10.837], [3.139, 3.942, 9.149], [10.065, 4.933, 3.91], [10.056, 0.185, 1.559], [5.485, 3.541, 7.659], [6.709, 10.824, 0.413], [0.778, 3.626, 4.917], [6.886, 6.033, 7.981], [9.468, 3.39, 6.394], [7.903, 3.675, 9.174], [7.891, 7.836, 6.542], [4.183, 11.0, 3.895], [10.489, 0.205, 3.992], [3.006, 3.204, 6.407], [4.565, 0.777, 6.718], [7.646, 9.915, 8.801], [2.14, 1.159, 4.911], [2.954, 6.326, 6.013], [1.564, 11.064, 2.203], [7.099, 1.687, 6.241], [3.96, 3.888, 0.799], [9.219, 1.235, 8.297], [7.545, 3.809, 4.387], [10.839, 2.574, 2.443], [1.198, 5.903, 9.041], [7.949, 1.559, 2.567], [6.348, 8.895, 3.882], [4.99, 8.196, 7.029], [4.182, 0.899, 1.167], [9.634, 6.718, 8.814], [0.028, 5.738, 6.499], [6.384, 1.232, 8.959], [1.737, 4.835, 2.635], [1.102, 7.496, 0.4], [0.282, 3.203, 8.584], [0.53, 1.446, 10.946], [1.333, 4.475, 11.049], [10.761, 8.71, 2.389], [7.877, 6.638, 3.494], [4.187, 9.567, 1.846], [7.903, 4.319, 1.931], [0.895, 7.859, 7.283], [5.612, 6.471, 5.259]], "O": [[3.754, 8.446, 4.424], [0.904, 9.969, 5.742], [3.332, 6.227, 10.656], [5.592, 4.989, 10.001], [4.9, 10.098, 10.091], [0.934, 7.35, 4.481], [10.128, 9.865, 7.496], [5.229, 6.581, 2.664], [1.693, 10.138, 8.335], [9.528, 6.664, 0.823], [6.313, 2.368, 0.591], [2.234, 2.403, 1.754], [5.445, 2.879, 2.84], [10.06, 10.398, 10.039]], "Si": [[7.145, 3.1, 2.847], [3.276, 11.055, 2.355], [0.898, 1.509, 1.494], [0.576, 0.385, 5.252], [1.62, 2.529, 5.828], [4.858, 2.49, 1.311], [3.697, 0.662, 5.323], [11.085, 6.564, 8.022], [11.089, 10.318, 2.547], [10.339, 2.329, 7.572], [10.705, 7.675, 1.11], [4.058, 4.744, 10.426], [7.976, 2.014, 9.265], [10.535, 4.49, 5.55], [9.195, 10.569, 8.64], [3.835, 3.79, 7.627], [0.635, 9.508, 7.305], [1.608, 6.179, 10.669], [1.347, 4.208, 9.282], [1.336, 6.806, 5.915], [7.464, 1.196, 0.908], [2.271, 3.964, 1.316], [10.152, 0.628, 10.986], [8.421, 5.077, 3.398], [7.976, 2.948, 5.749], [6.564, 4.507, 8.69], [6.311, 7.159, 3.795], [0.372, 4.015, 3.308], [5.033, 10.538, 0.652], [6.312, 7.119, 6.709], [4.175, 7.433, 5.712], [5.838, 1.758, 7.353], [8.341, 6.949, 7.881], [4.827, 9.401, 3.524], [6.499, 10.727, 9.693], [9.674, 1.304, 2.811]], "Sr": [[2.405, 7.381, 2.628], [9.683, 7.926, 4.595], [3.239, 8.287, 8.79], [2.121, 1.173, 9.067], [4.116, 4.624, 4.288], [7.029, 6.457, 0.957], [9.673, 4.166, 11.049], [6.777, 10.116, 6.198]]}}, "run_times": ["melt and quench on the learned potential PET-MAD-S 1.6 (with VASP's single points, to correct its pressure), 6 runs (98 to 102 atoms): 6,784 to 7,809 s each on 4 vCPUs (AMD EPYC).", "r²SCAN+rVV10 relaxation in VASP, 6 runs (98 to 102 atoms): 179 to 3,213 s each on 16 vCPUs (AMD EPYC, Intel Xeon).", "r²SCAN response to a field in VASP, 4 runs (98 to 102 atoms): 691 to 1,503 s each on 16 vCPUs (AMD EPYC, Intel Xeon).", "r²SCAN+rVV10 force constants in VASP, 4 runs (98 to 102 atoms): 398 to 763 s each on 16 vCPUs (AMD EPYC).", "r²SCAN+rVV10 elastic constants in VASP, 6 runs (98 to 102 atoms): 616 to 1,076 s each on 16 vCPUs (AMD EPYC, Intel Xeon).", "HSE06 levels in VASP, 4 runs (98 to 102 atoms): 92 to 178 s each on 16 vCPUs (AMD EPYC, Intel Xeon).", "r²SCAN optical spectrum in VASP, 4 runs (98 to 102 atoms): 525 to 681 s each on 16 vCPUs (AMD EPYC)."]}